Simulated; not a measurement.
{"formula": "SmTiGe", "space_group": "P4/nmm", "property": "plasma frequency and Fermi velocity", "method": {"name": "r²SCAN", "program": "Our DFT code and BoltzTraP2 26.3.1", "known_error": "In our tests on 28 metals, its plasma frequencies missed the measured ones by 13% in the median and were mostly too high, most of all in the magnets Fe and FeSn, at 1.7 and 2.6 times the measured."}, "notes": ["BoltzTraP2 interpolated the bands from 160 irreducible k-points. The sums over the Fermi surface are at 300 K, without spin–orbit coupling. The plasma frequency is Drude's, unscreened. All electrons are taken to have one mean free path λ, which isn't calculated. Correlations that make electrons heavier are left out.", "These are the figures of the magnetic order that is given, and can change much with that order.", "The remaining notes are on the crystal's structure and ground state.", "A real form can lie above another if it is made at high pressure or temperature. DFT can also misrank two forms, as r²SCAN puts rutile above anatase, and hcp Co above bcc.", "Sm is calculated as trivalent, with its 4f electrons held in the core, so their moment and levels are left out. Its PAW file is pslibrary's, regenerated with an added f projector that was set by agreement with VASP.", "r²SCAN can give a metal moments that are too large, or that the real one lacks, and can choose the wrong order."], "caution": "The crystal's structure or ground state is in some doubt; see the notes after the results.", "values": {"plasma_frequency_eV": 2.64, "rms_fermi_velocity_1e5_m_per_s": 3.16, "resistivity_times_mean_free_path_1e-16_ohm_m2": 24.7, "lowest_plasma_frequency_eV": 1.42, "highest_plasma_frequency_eV": 3.07, "resistivity_times_mean_free_path_along_best_axis_1e-16_ohm_m2": 18.6, "resistivity_times_mean_free_path_along_worst_axis_1e-16_ohm_m2": 70.3, "spin_polarisation_of_current_percent": 58}, "structure": {"origin_choice": 2, "cell": {"a": 4.078, "c": 7.938}, "sites": [["Sm", "2c", 0.25, 0.25, 0.3498], ["Ti", "2a", 0.75, 0.25, 0], ["Ge", "2c", 0.25, 0.25, 0.7703]], "relaxed_in": "r²SCAN", "starting_structure": "a calculated one from the Materials Project"}, "ground_state": {"method": "r²SCAN", "program": "our DFT code", "energy_above_hull_meV_per_atom": 8, "magnetic_order_without_4f_moments": "ferromagnetic"}, "notes_on_the_results": {"notes": ["The plasma frequency is 3.07 eV in the ab plane and 1.42 along c, with a root mean square of 2.64.", "The resistivity times λ is 18.6 × 10⁻¹⁶ Ω m² in the ab plane and 70.3 along c, with a harmonic mean of 24.7.", "The mean plasma frequency is 2.34 eV for the majority spin and 1.21 eV for the minority spin, which add in squares. In these sums the two spins have 0.33 and 0.25 states per eV and atom, with root-mean-square velocities of 3.74 and 2.19 × 10⁵ m/s. With one relaxation time, the current's spin polarisation is 58%, in favour of the majority spin.", "The remaining notes are on the crystal's structure and ground state.", "The crystal lies 8 meV per atom above another structure of this formula, a measured one (COD 1521590) in space group I4/mmm.", "A non-collinear magnetic order, of which none was calculated, is likely to be lower."]}, "run_times": {"this_property": ["Our DFT code, r²SCAN single point with band energies, 3 runs (6 atoms, 720 k-points, spin-polarised): from 11 s (bands at 160 k-points) to 17 s (bands at 320 k-points) on 16 vCPUs (AMD EPYC), summing to 40 s.", "BoltzTraP2, band interpolation and Boltzmann transport, 2 runs (6 atoms, 11 bands): 4 s (65 irreducible k-points) and 4 s (160 irreducible k-points) on 4 vCPUs (Intel Xeon).", "Together these used 11 vCPU-minutes."]}}